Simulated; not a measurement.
{"formula": "Li4CoO4", "space_group": "P-1", "property": "effective masses", "method": {"name": "r²SCAN+U without spin–orbit coupling or phonons, as the bare bands' conductivity masses, averaged over each edge's carriers at 300 K", "program": "The DFT code and BoltzTraP2 26.3.1"}, "notes": ["A carrier's mass is the harmonic mean over directions.", "The distance to the next band is the least at one k-point, among the states within 0.1 eV of the edge.", "The moments are held in their order, which a real crystal may have lost at 300 K. Another order, even of nearly the same energy, can halve or double a heavy mass.", "Values are capped at 50 mₑ. A heavier mass is only rough, and the interpolation's noise can make it far too light.", "These masses can depend strongly on the U, and with the same U two codes differed by a quarter in one of our tests. Real carriers in such a crystal may hop as small polarons, which are left out.", "The remaining notes are on the crystal's structure and ground state.", "In our tests on oxides, the gap in r²SCAN with a U missed measured ones by 0.5 eV on average, and was about as often too wide as too narrow.", "r²SCAN+U can choose the wrong magnetic order, or give one to a crystal that really has none."], "caution": "Some of these results are doubtful; see the notes after them.", "structure": {"cell": {"a": 5.106, "b": 5.131, "c": 7.628, "alpha": 70.86, "beta": 82.96, "gamma": 68.38}, "sites": [["Li", "2i", 0.2203, 0.1104, 0.2067], ["Li", "2i", 0.2368, 0.9875, 0.5657], ["Li", "2i", 0.2451, 0.5785, 0.4144], ["Li", "2i", 0.2569, 0.7419, 0.9958], ["Co", "2i", 0.2208, 0.3375, 0.7697], ["O", "2i", 0.0033, 0.1178, 0.8064], ["O", "2i", 0.0171, 0.6937, 0.6227], ["O", "2i", 0.3394, 0.3428, 0.9764], ["O", "2i", 0.4926, 0.1991, 0.6129]], "relaxed_in": "r²SCAN+U (U = 2.3 eV on Co)", "starting_structure": "a calculated one from the Open Quantum Materials Database"}, "values": {"electron_mass_mₑ": 41, "electron_masses_by_direction_mₑ": {"at 17° from [01−1]": 24, "at 10° from a": 35, "at 27° from b": "over 50"}, "electron_density_of_states_mass_mₑ": 17, "effective_density_of_conduction_states_at_300_K_per_cm3": 1.7e+21, "distance_to_the_next_conduction_band_of_its_spin_eV": 0.02, "hole_mass_mₑ": 7.0, "hole_masses_by_direction_mₑ": {"at 5° from a": 2.9, "at 6° from the normal to the ab plane": 18, "at 15° from the normal to the ac plane": 35}, "hole_density_of_states_mass_mₑ": 8.6, "effective_density_of_valence_states_at_300_K_per_cm3": 6.3e+20, "distance_to_the_next_valence_band_of_its_spin_eV": 0.01}, "ground_state": {"method": "r²SCAN+U", "program": "dft", "energy_above_hull_meV_per_atom": 54, "magnetic_order": "antiferromagnetic", "kind_of_order_is_decided_in_this_method": false}, "notes_on_the_results": {"notes": ["Electrons: 23.7 mₑ at 17° from [01−1], 35.3 at 10° from a and 430 at 27° from b, with a harmonic mean of 41.2. Their density-of-states mass, with all bands and valleys, is 16.8 mₑ. At the edge's own wavevector, the next band of its spin lies 0.14 eV higher. Among the states within 0.1 eV of the edge, that vertical distance falls to about 0.02 eV.", "The gap of these bands, 1.78 eV, is well under HSE06's, 3.02, but HSE06 can overstate the gaps of such compounds, so either may be the nearer.", "The magnetic cell is twice as large as the crystal's primitive cell. That folds the bands, so the next band can be the same one, brought from another wavevector."], "on_the_method": {"known_error": "We have no test on magnets or on bands as narrow as its electrons' and holes', whose masses depend strongly on the functional and the U, and whose real carriers often hop as small polarons."}}, "run_times": {"this_property": ["r²SCAN+U single point with band energies, 5 runs (36 atoms, 128 k-points, spin-polarised): from 42 s (bands at 82 k-points) to 5.8 min (bands at 320 k-points) on 16 vCPUs (Intel Xeon), summing to 11 min.", "BoltzTraP2, band interpolation and Boltzmann transport (36 atoms, 22 bands, 349 irreducible k-points): 7 s on 4 vCPUs (AMD EPYC).", "Together these used 2.8 vCPU-hours."]}}